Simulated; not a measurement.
{"formula": "Hf4Co3Ni", "space_group": "R-3m", "property": "orbital make-up of the electronic states", "method": {"name": "r²SCAN, with Löwdin's projections of the states", "program": "our DFT code", "known_error": "In our tests on 61 crystals, our DFT code and VASP agreed within 0.05 eV on a centre and 1 point on a share nine times in ten, but another choice of orbitals often changes a share by 10 to 60% of itself, and typically moves a centre by 0.1 eV, or by 0.3 for an early metal's d and 0.7 for a metal's p."}, "notes": ["Our DFT code projects the states on free atoms' orbitals, made orthogonal by Löwdin's method, and our own script averages over energy, so counts and shares are approximate.", "A shell's centre is the mean energy of the middle 80% of its filled states, over all its element's atoms, and its marks are the means around their 10% and 90% points. Its count includes its share of the bonds, so a formally empty shell has one too.", "Energies are from the Fermi level, and states are counted down to −12 eV, or −17 for Hf 5d. A shell may have gaps between its marks, so its centre is a mean and needn't be a level. Weight in a distant band can pull a mark far out, and the centre too.", "Densities of states are of both spins, and are converged to about 5%, except beside narrow peaks and in dips. Those at the Fermi level are averaged over about 0.1 eV, so beside a steep edge they take in its tail.", "The rest of the states lies in shells that aren't named, such as most elements' outer s, or in no orbital, as between the atoms. Most metals' empty p shells aren't projected on, so their neighbours' counts and shares take in part of that weight.", "These states are calculated without spin–orbit coupling, which would split Hf 5d.", "The remaining notes are on the crystal's structure and ground state.", "r²SCAN puts the magnetic metals Cr, Fe and Co too low in energy beside many of their compounds, so one that has been made can seem unstable, most of all where that element is among its competing phases.", "r²SCAN can give a metal moments that are too large, or that the real one lacks, and can choose the wrong order."], "values": {"filled_shells": {"Hf 5d": {"electrons_per_atom": 3.2, "centre_eV": -2.55, "lower_mark_eV": -4.5, "upper_mark_eV": -0.5}, "Co 3d": {"electrons_per_atom": 7.8, "centre_eV": -2.44, "lower_mark_eV": -3.8, "upper_mark_eV": -1.3}, "Ni 3d": {"electrons_per_atom": 8.8, "centre_eV": -2.39, "lower_mark_eV": -3.5, "upper_mark_eV": -1.1}}, "states_at_the_fermi_level_per_eV_per_atom": 0.61, "mean_states_per_eV_per_atom_in_ranges_from_the_fermi_level": {"−1.5 to 0 eV": 0.75, "−0.3 to 0 eV": 0.64, "0 to 0.3 eV": 0.5, "0 to 1.5 eV": 0.76}, "shares_at_the_fermi_level_percent": {"Hf 5d": 52, "Co 3d": 17, "Ni 3d": 11, "the rest": 20}, "states_at_the_fermi_level_per_eV_per_atom_of_its_element": {"Hf 5d": 0.64, "Co 3d": 0.28, "Ni 3d": 0.55}}, "structure": {"cell": {"a": 4.481, "c": 21.935}, "sites": [["Hf", "6c", 0, 0, 0.125], ["Hf", "6c", 0, 0, 0.3753], ["Co", "3a", 0, 0, 0], ["Co", "6c", 0, 0, 0.2502], ["Ni", "3b", 0, 0, 0.5]], "relaxed_in": "r²SCAN", "starting_structure": "a calculated one from the Alexandria database"}, "ground_state": {"method": "r²SCAN", "program": "our DFT code", "energy_above_hull_meV_per_atom": 48, "magnetic_order": "ferrimagnetic"}, "notes_on_the_results": {"notes": ["Within 1.5 eV of the Fermi level the density of states, per eV and atom and averaged over about 0.1 eV, is highest (1.66) at the lower end of that range. Within 1.5 eV of the Fermi level it is lowest (0.43) at +0.30 eV."]}, "run_times": {"this_property": ["Our DFT code, r²SCAN single point with density of states (8 atoms, 9×9×9 k-mesh, 17×17×17 k-mesh for the density of states, spin-polarised): 83 s on 16 vCPUs (AMD EPYC)."]}}